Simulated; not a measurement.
{"formula": "Ni2Pt4Cu5", "space_group": "P2/m", "property": "plasma frequency and Fermi velocity", "method": {"name": "r²SCAN", "program": "The DFT code and BoltzTraP2 26.3.1", "known_error": "In our tests on 28 metals, its plasma frequencies missed the measured ones by 13% in the median and were mostly too high, most of all in the magnets Fe and FeSn, at 1.7 and 2.6 times the measured."}, "notes": ["BoltzTraP2 interpolated the bands from 4009 irreducible k-points. The sums over the Fermi surface are at 300 K, without spin–orbit coupling. The plasma frequency is Drude's, unscreened. All electrons are taken to have one mean free path λ, which isn't calculated. Correlations that make electrons heavier are left out.", "These are the figures of the magnetic order that is given, and can change much with that order.", "The remaining notes are on the crystal's structure and ground state.", "r²SCAN can give a metal moments that are too large, or that the real one lacks, and can choose the wrong order."], "structure": {"cell": {"a": 6.402, "b": 2.67, "c": 8.421, "beta": 94.15}, "sites": [["Ni", "2m", 0.4453, 0, 0.3667], ["Pt", "2n", 0.2112, 0.5, 0.5597], ["Pt", "2n", 0.3313, 0.5, 0.1063], ["Cu", "1a", 0, 0, 0], ["Cu", "2m", 0.07, 0, 0.2901], ["Cu", "2m", 0.3014, 0, 0.8349]], "relaxed_in": "r²SCAN", "starting_structure": "a calculated one from the Alexandria database"}, "values": {"plasma_frequency_eV": 4.04, "rms_fermi_velocity_1e5_m_per_s": 3.6, "resistivity_times_mean_free_path_1e-16_ohm_m2": 12.0, "lowest_plasma_frequency_eV": 2.16, "highest_plasma_frequency_eV": 5.82, "resistivity_times_mean_free_path_along_best_axis_1e-16_ohm_m2": 6.07, "resistivity_times_mean_free_path_along_worst_axis_1e-16_ohm_m2": 36.5}, "ground_state": {"method": "r²SCAN", "program": "dft", "energy_above_hull_meV_per_atom": 88, "magnetic_order": "antiferromagnetic"}, "notes_on_the_results": {"notes": ["The plasma frequency is 5.82 eV along b, 3.23 at 10° from [10−1] and 2.16 at 5° from [101], with a root mean square of 4.04. On their own k-mesh, these sums have 0.63 states per eV and atom at the Fermi level.", "The resistivity times λ is 6.07 × 10⁻¹⁶ Ω m² along b, 17.0 at 7° from [10−1] and 36.5 at 8° from [101], with a harmonic mean of 12.0."]}, "run_times": {"this_property": ["r²SCAN single point with band energies, 40 runs (22 atoms, 312 k-points, spin-polarised): from 46 s (bands at 80 k-points) to 6.1 min (bands at 200 k-points) on 16 vCPUs, summing to 1.7 h.", "BoltzTraP2, band interpolation and Boltzmann transport, 4 runs (22 atoms, 44 bands): from 7 s (200 irreducible k-points) to 17 s (1,400 irreducible k-points) on 4 vCPUs (Intel Xeon), summing to 42 s.", "BoltzTraP2, band interpolation and Boltzmann transport (22 atoms, 44 bands, 4,009 irreducible k-points): 63 s on 32 vCPUs (AMD EPYC).", "Together these used 28 vCPU-hours."]}}